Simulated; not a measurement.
{"formula": "Ti5Re4Ga", "space_group": "P4/mmm", "property": "plasma frequency and Fermi velocity", "method": {"name": "r²SCAN", "program": "The DFT code and BoltzTraP2 26.3.1", "known_error": "In our tests on 28 metals, its plasma frequencies missed the measured ones by 13% in the median and were mostly too high, most of all in the magnets Fe and FeSn, at 1.7 and 2.6 times the measured."}, "notes": ["BoltzTraP2 interpolated the bands from 330 irreducible k-points. The sums over the Fermi surface are at 300 K, without spin–orbit coupling. The plasma frequency is Drude's, unscreened. All electrons are taken to have one mean free path λ, which isn't calculated. Correlations that make electrons heavier are left out."], "values": {"plasma_frequency_eV": 4.77, "rms_fermi_velocity_1e5_m_per_s": 4.65, "resistivity_times_mean_free_path_1e-16_ohm_m2": 11.1, "lowest_plasma_frequency_eV": 2.68, "highest_plasma_frequency_eV": 5.52, "resistivity_times_mean_free_path_along_best_axis_1e-16_ohm_m2": 8.28, "resistivity_times_mean_free_path_along_worst_axis_1e-16_ohm_m2": 33.7}, "structure": {"cell": {"a": 3.144, "c": 15.292}, "sites": [["Ti", "1a", 0, 0, 0], ["Ti", "2g", 0, 0, 0.2005], ["Ti", "2g", 0, 0, 0.3952], ["Re", "2h", 0.5, 0.5, 0.1009], ["Re", "2h", 0.5, 0.5, 0.3043], ["Ga", "1d", 0.5, 0.5, 0.5]], "relaxed_in": "r²SCAN", "starting_structure": "a calculated one from the Alexandria database"}, "ground_state": {"method": "r²SCAN", "program": "dft", "energy_above_hull_meV_per_atom": 24, "magnetic_order": "none"}, "notes_on_the_results": {"notes": ["The plasma frequency is 5.52 eV in the ab plane and 2.68 along c, with a root mean square of 4.77. On their own k-mesh, these sums have 0.61 states per eV and atom at the Fermi level.", "The resistivity times λ is 8.28 × 10⁻¹⁶ Ω m² in the ab plane and 33.7 along c, with a harmonic mean of 11.1."]}, "run_times": {"this_property": ["r²SCAN single point with band energies (10 atoms, 324 k-points, bands at 63 k-points): 25 s on 4 vCPUs (Intel Xeon).", "r²SCAN single point with band energies, 4 runs (10 atoms, 324 k-points): from 14 s (bands at 144 k-points) to 23 s (bands at 330 k-points) on 16 vCPUs (Intel Xeon), summing to 77 s.", "BoltzTraP2, band interpolation and Boltzmann transport, 3 runs (10 atoms, 13 bands): from 4 s (63 irreducible k-points) to 8 s (330 irreducible k-points) on 4 vCPUs (AMD EPYC), summing to 18 s.", "Together these used 23 vCPU-minutes."]}}